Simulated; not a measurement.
{"formula": "Y3Ge5", "space_group": "Fdd2", "property": "phonon spectrum", "method": {"name": "harmonic phonons by finite displacements in r²SCAN", "program": "The DFT code for the forces and phonopy 4.13 for the interpolation, with our own scripts for the force constants and sums", "known_error": "In our tests on crystals that r²SCAN makes metals without moments, the entropy at 298 K was typically 2% from the measured one and at worst 13% too low (13 crystals), the highest optical frequency at Γ, without any longitudinal shift, typically 4% and at worst 14% (14), and the zone's boundary wasn't tested."}, "notes": ["The force constants are from frozen waves at 5 distinct wavevectors, on a superlattice that is at least 11 Å across.", "The electrons are smeared by 0.15 eV, which weakens any anomaly that comes from the Fermi surface.", "The sums over the modes are given whether or not the crystal survives to each temperature, and leave out anharmonicity, thermal expansion and the electrons' part.", "The k-points can move a metal's low modes far: in our tests a denser mesh raised one by half in one metal, and made a large imaginary one real in another.", "An instability that the Fermi surface causes between the calculated wavevectors could be missed, as could a weak one to a uniform strain.", "The Debye temperature is that of a Debye spectrum with the same mean frequency, and can lie far from the usual one, which rests on the sound waves.", "The dispersion's lines are in the reciprocal axes of the conventional cell, and run from Γ up to the wave that doubles the primitive cell. A point with * is interpolated, which is least sure for the lowest branches, and can make a real mode imaginary.", "Wavevectors q are in the reciprocal axes of the conventional cell. After ≡ comes the shortest equivalent one."], "caution": "The crystal's structure or ground state is in some doubt; see the notes after the results.", "structure": {"cell": {"a": 5.77, "b": 17.351, "c": 13.749}, "sites": [["Y", "8a", 0, 0, 0], ["Y", "16b", 0.0115, 0.1674, 0.5075], ["Ge", "8a", 0, 0, 0.4439], ["Ge", "16b", -0.0021, 0.1627, 0.0865], ["Ge", "16b", 0.0573, 0.1846, 0.9057]], "relaxed_in": "r²SCAN", "starting_structure": "a calculated one from the Materials Project"}, "values": {"has_imaginary_modes": false, "highest_frequency_cm-1": 225, "optical_frequencies_at_gamma_cm-1": [46, 51, 57, 76, 85, 86, 88, 90, 107, 109, 110, 116, 119, 125, 126, 127, 127, 130, 132, 136, 141, 142, 147, 153, 158, 163, 164, 164, 168, 175, 177, 179, 182, 188, 190, 194, 196, 200, 201, 207, 207, 216, 217, 221, 222], "frequencies_at_zone_boundary_cm-1": {"q = (1/2, 1/2, 1/2)": [43, 59, 64, 74, 75, 84, 86, 90, 94, 100, 105, 109, 110, 114, 115, 118, 123, 127, 128, 130, 132, 139, 140, 144, 149, 150, 150, 154, 158, 159, 161, 164, 166, 168, 172, 178, 182, 186, 188, 193, 197, 202, 203, 207, 216, 219, 222, 225], "q = (0, 1, 0)": [44, 44, 49, 49, 53, 53, 81, 81, 92, 92, 98, 98, 106, 106, 109, 109, 114, 114, 124, 124, 137, 137, 137, 137, 144, 144, 146, 146, 159, 159, 164, 164, 175, 175, 186, 186, 194, 194, 197, 197, 198, 198, 208, 208, 218, 218, 222, 222], "q = (0, 0, 1)": [53, 53, 55, 55, 63, 63, 81, 81, 89, 89, 107, 107, 109, 109, 116, 116, 120, 120, 126, 126, 128, 128, 137, 137, 137, 137, 156, 156, 158, 158, 176, 176, 177, 177, 184, 184, 186, 186, 190, 190, 198, 198, 205, 205, 220, 220, 222, 222], "q = (1, 0, 0) ≡ (0, 1, 1)": [55, 55, 59, 59, 74, 74, 80, 80, 86, 86, 100, 100, 106, 106, 118, 118, 120, 120, 130, 130, 132, 132, 136, 136, 141, 141, 153, 153, 156, 156, 163, 163, 177, 177, 186, 186, 188, 188, 193, 193, 197, 197, 207, 207, 221, 221, 222, 222]}, "dispersion_cm-1": {"(ζ, 0, 0)": {"ζ = 0": [0, 0, 0, 46, 51, 57, 76, 85, 86, 88, 90, 107, 109, 110, 116, 119, 125, 126, 127, 127, 130, 132, 136, 141, 142, 147, 153, 158, 163, 164, 164, 168, 175, 177, 179, 182, 188, 190, 194, 196, 200, 201, 207, 207, 216, 217, 221, 222], "ζ = 1/2*": [43, 60, 64, 72, 74, 78, 79, 93, 96, 100, 106, 107, 110, 112, 117, 120, 124, 125, 131, 133, 134, 138, 139, 144, 147, 148, 155, 157, 158, 160, 163, 165, 167, 171, 173, 177, 178, 183, 188, 191, 198, 200, 204, 208, 216, 218, 224, 225], "ζ = 1": [55, 55, 59, 59, 74, 74, 80, 80, 86, 86, 100, 100, 106, 106, 118, 118, 120, 120, 130, 130, 132, 132, 136, 136, 141, 141, 153, 153, 156, 156, 163, 163, 177, 177, 186, 186, 188, 188, 193, 193, 197, 197, 207, 207, 221, 221, 222, 222]}, "(0, ζ, 0)": {"ζ = 0": [0, 0, 0, 46, 51, 57, 76, 85, 86, 88, 90, 107, 109, 110, 116, 119, 125, 126, 127, 127, 130, 132, 136, 141, 142, 147, 153, 158, 163, 164, 164, 168, 175, 177, 179, 182, 188, 190, 194, 196, 200, 201, 207, 207, 216, 217, 221, 222], "ζ = 1/2*": [24, 27, 45, 48, 50, 59, 69, 78, 89, 90, 98, 99, 108, 112, 114, 114, 121, 122, 125, 129, 130, 135, 136, 140, 141, 147, 149, 154, 156, 161, 163, 171, 174, 176, 182, 187, 187, 193, 195, 197, 199, 201, 207, 208, 217, 218, 219, 223], "ζ = 1": [44, 44, 49, 49, 53, 53, 81, 81, 92, 92, 98, 98, 106, 106, 109, 109, 114, 114, 124, 124, 137, 137, 137, 137, 144, 144, 146, 146, 159, 159, 164, 164, 175, 175, 186, 186, 194, 194, 197, 197, 198, 198, 208, 208, 218, 218, 222, 222]}, "(0, 0, ζ)": {"ζ = 0": [0, 0, 0, 46, 51, 57, 76, 85, 86, 88, 90, 107, 109, 110, 116, 119, 125, 126, 127, 127, 130, 132, 136, 141, 142, 147, 153, 158, 163, 164, 164, 168, 175, 177, 179, 182, 188, 190, 194, 196, 200, 201, 207, 207, 216, 217, 221, 222], "ζ = 1/2*": [32, 34, 45, 53, 60, 62, 72, 87, 87, 93, 95, 95, 111, 111, 112, 116, 122, 125, 125, 130, 131, 133, 137, 137, 140, 148, 148, 158, 160, 162, 169, 173, 178, 179, 180, 180, 186, 186, 193, 195, 198, 200, 205, 206, 218, 220, 222, 222], "ζ = 1": [53, 53, 55, 55, 63, 63, 81, 81, 89, 89, 107, 107, 109, 109, 116, 116, 120, 120, 126, 126, 128, 128, 137, 137, 137, 137, 156, 156, 158, 158, 176, 176, 177, 177, 184, 184, 186, 186, 190, 190, 198, 198, 205, 205, 220, 220, 222, 222]}}, "density_of_states": {"bin_width_cm-1": 20, "percent_of_modes": [0, 1, 6, 6, 9, 13, 15, 13, 11, 14, 9, 5]}, "mean_frequency_cm-1": 142, "mean_frequency_by_element_cm-1": {"Y": 140, "Ge": 143}, "debye_temperature_of_the_mean_frequency_K": 272, "widest_gap_cm-1": 7, "branch_groups": [{"branches": 44, "range_cm-1": [0, 209], "kinetic_energy_percent": {"Ge": 60, "Y": 40}}, {"branches": 4, "range_cm-1": [216, 225], "kinetic_energy_percent": {"Ge": 87, "Y": 13}}], "zero_point_energy_meV_per_atom": 26.4, "vibrational_free_energy_meV_per_atom": {"50 K": 26, "100 K": 21, "200 K": 0, "298 K": -33, "600 K": -178, "1000 K": -430}, "vibrational_entropy_J_per_K_mol_atoms": {"50 K": 4.1, "100 K": 13.2, "200 K": 27.5, "298 K": 36.8, "600 K": 53.8, "1000 K": 66.5}, "isochoric_heat_capacity_J_per_K_mol_atoms": {"50 K": 8.5, "100 K": 17.6, "200 K": 22.7, "298 K": 23.9, "600 K": 24.7, "1000 K": 24.8}, "isochoric_specific_heat_at_298_K_J_per_g_K": 0.303, "mean_on_site_force_constant_N_per_m": {"Y": 111, "Ge": 100}, "rms_displacement_along_one_axis_at_298_K_Å": {"Y": 0.08, "Ge": 0.099}, "rms_displacement_along_one_axis_at_0_K_Å": {"Y": 0.039, "Ge": 0.045}, "rms_displacement_by_axis_at_298_K_Å": {"Y": {"a": 0.079, "b": 0.08, "c": 0.081}, "Ge": {"a": 0.099, "b": 0.101, "c": 0.097}}}, "ground_state": {"method": "r²SCAN", "program": "dft", "energy_above_hull_meV_per_atom": 0, "magnetic_order": "none"}, "notes_on_the_results": {"notes": ["The zone's boundary is listed only where a wave doubles the cell. The softest mode there has 93% of its kinetic energy on Ge. Ge moves furthest.", "The remaining notes are on the crystal's structure and ground state.", "Learned potentials relaxed some other structures of this formula and put them higher, and DFT didn't calculate them, so one may still be lower."]}, "run_times": {"this_property": ["r²SCAN single point, 114 runs: from 23 s (16 atoms, 192 k-points) to 1.7 min (32 atoms, 96 k-points) on 16 vCPUs (AMD EPYC), summing to 1.9 h.", "phonopy, phonon spectrum and thermal properties from given force constants (16 atoms): 2 s on 4 vCPUs (Intel Xeon).", "phonopy, phonon density of states from given force constants (16 atoms): 1 s on 4 vCPUs (Intel Xeon).", "phonopy, phonon dispersion from given force constants (16 atoms): 1 s on 4 vCPUs (Intel Xeon).", "Together these used 31 vCPU-hours."]}}